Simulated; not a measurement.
{"formula": "Ta3Nb2W4", "space_group": "C2/m", "property": "relaxed structure and formation energy", "method": {"name": "r²SCAN", "program": "dft", "known_error": "On alloys and other crystals with few anions or none in our tests, it missed measured formation enthalpies by 0.05 eV per atom and volumes by 1.5% on average. Its competing phases and elements may have used any of our builds. Put on one zero, their energies agreed within 0.13 meV per atom in nine of ten, but about one magnetic run in fifty ended in another state."}, "notes": ["A learned potential took the relaxation's first steps, and DFT finished it. No distortion of lower symmetry was looked for, except any that an order of spins or orbitals brings, so the crystal may be unstable against one.", "The values with spin–orbit coupling rest on a further run, with no atom moved. All the others leave it out.", "The hull is built from a list of measured and predicted phases of these elements, in the same method. Most of those were relaxed by a learned potential and then loosely by DFT, which in a few left the potential's cell as it was.", "In our tests the cohesive energies of 22 transition metals missed by 0.4 eV per atom on average, and a compound carries its elements' errors in proportion.", "The states at the Fermi level are averaged over about 0.1 eV.", "A label such as Ta1 counts that element's sites, in the structure's order.", "The formation energy is relative to bcc Ta, bcc Nb and bcc W.", "Our list of phases has no other structure of this formula, so none was compared."], "values": {"formation_energy_eV_per_atom": -0.069, "energy_above_hull_meV_per_atom": 20, "cohesive_energy_eV_per_atom": 7.69, "band_gap_eV": 0.0, "states_at_fermi_level_per_eV_per_atom": 0.75, "unenhanced_sommerfeld_coefficient_mJ_per_K2_per_mol_of_atoms": 1.77, "density_g_per_cm3": 15.96, "volume_Å3_per_atom": 16.92, "magnetic_order": "none", "formation_energy_with_spin_orbit_eV_per_atom": -0.065, "band_gap_with_spin_orbit_eV": 0.0, "states_at_fermi_level_with_spin_orbit_per_eV_per_atom": 0.75, "dimensions_of_bonding": 3, "is_polar": false, "nearest_neighbours_Å": {"W–W": 2.73, "Nb–Nb": 2.76, "Ta–W": 2.77, "Ta–Nb": 2.81}, "neighbours": {"Ta1": "4 Nb at 2.81 Å, 6 W (4 at 2.82 and 2 at 3.24 Å) and 4 Ta (2 at 3.22 and 2 at 3.26 Å)", "Ta2": "7 W at 2.77 to 3.18 Å, 3 Nb (2 at 2.87 and 1 at 3.23 Å) and 4 Ta (1 at 3.17, 2 at 3.22 and 1 at 3.26 Å)", "Nb": "4 Nb (2 at 2.76 and 2 at 3.22 Å), 5 Ta (2 at 2.81, 2 at 2.87 and 1 at 3.23 Å) and 5 W (2 at 2.82, 1 at 3.22 and 2 at 3.32 Å)", "W1": "7 W (4 at 2.73 to 2.74 and 3 at 3.20 to 3.22 Å), 3 Nb (2 at 2.82 and 1 at 3.32 Å) and 4 Ta (2 at 2.84, 1 at 3.18 and 1 at 3.24 Å)", "W2": "6 W (2 at 2.73 and 4 at 3.20 to 3.28 Å), 6 Ta (2 at 2.77, 2 at 2.81 and 2 at 2.82 Å) and 2 Nb at 3.22 and 3.32 Å"}, "lowest_mixture_of_other_formulas": [{"formula": "Ta4W5", "space_group": "P-3m1", "share_of_atoms": 0.5, "formation_energy_eV_per_atom": -0.113, "structure_is_by_analogy": true}, {"formula": "Ta2W3", "space_group": "I4/mmm", "share_of_atoms": 0.278, "formation_energy_eV_per_atom": -0.117, "structure_is_from": "our own calculations"}, {"formula": "Nb", "share_of_atoms": 0.222}], "energy_above_that_mixture_meV_per_atom": 20}, "structure": {"cell": {"a": 13.709, "b": 3.218, "c": 7.278, "beta": 108.41}, "sites": [["Ta", "2a", 0, 0, 0], ["Ta", "4i", 0.109, 0, 0.662], ["Nb", "4i", 0.3307, 0, 0.9947], ["W", "4i", 0.2203, 0, 0.3399], ["W", "4i", 0.4416, 0, 0.665]], "relaxed_in": "r²SCAN", "before_relaxation": {"source": "a calculated one from the Alexandria database", "space_group": "C2/m", "cell": {"a": 13.795, "b": 3.228, "c": 7.308, "beta": 108.37}, "sites": [["Ta", "2a", 0, 0, 0], ["Ta", "4i", 0.1092, 0, 0.662], ["Nb", "4i", 0.3312, 0, 0.9953], ["W", "4i", 0.2206, 0, 0.3396], ["W", "4i", 0.4418, 0, 0.6649]]}}, "notes_on_the_results": {"notes": ["The relaxed crystal is itself among the listed phases, one from Alexandria.", "No lower state came from starting with parallel or opposed spins."]}, "run_times": {"relaxation_and_ground_state": ["The learned potential PET-MAD, first guess at the structure, which DFT may not use (9 atoms): 12 s on 4 vCPUs (AMD EPYC).", "r²SCAN single point, 6 runs (9 atoms): from 9 s (80 k-points, spin-polarised) to 15 s (270 k-points, light settings) on 4 vCPUs (AMD EPYC), summing to 81 s.", "r²SCAN single point, 18 runs: from 7 s (9 atoms, 225 k-points, spin-polarised, light settings) to 28 s (18 atoms, 120 k-points, spin-polarised, light settings) on 16 vCPUs (AMD EPYC), summing to 3.5 min.", "r²SCAN relaxation, 2 runs (9 atoms): 15 s (240 k-points, 8 steps) and 20 s (648 k-points, 5 steps) on 16 vCPUs (AMD EPYC).", "r²SCAN single point with band energies (9 atoms, 288 k-points, bands at 386 k-points): 12 s on 16 vCPUs (AMD EPYC).", "r²SCAN single point with density of states (9 atoms, 135 k-points, 1,080-point k-mesh for the density of states): 13 s on 16 vCPUs (AMD EPYC).", "r²SCAN+SOC single point with density of states (9 atoms, 135 k-points, 1,080-point k-mesh for the density of states): 34 s on 16 vCPUs (AMD EPYC).", "Together these used 88 vCPU-minutes."]}}